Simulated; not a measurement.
{"material": "amorphous Sc₁O₁.₀₉N₀.₂₇ on GaN", "family": "amorphous insulators on GaN and silicon carbide", "design": {"channel": "GaN", "host": "Sc", "guest": "Sc", "share": 0.5, "nitrogen": 0.2}, "what": "one cell of amorphous Sc₁O₁.₀₉N₀.₂₇", "formula": "Sc47N13O51", "method": "Quenched from the melt with the learned potential PET-MAD, which also gave the vibrations, and relaxed with its cell in r²SCAN (our DFT code). The gap with vibrations is from one snapshot, so its difference from the gap at rest is noisy. A gap is at Γ. It passes over one filled level for every 20 anions, and up to as many empty ones that are spread over fewer than ten atoms. Our DFT code is version 0.2.0, and VASP is version 6.6.1, in our patched build r10. PET-MAD gives forces in two ways, as the gradient of its energy and by a quicker direct prediction, which needn't agree with it. This cell was quenched with the gradient, and the glasses in the method's own check against measurements with the direct forces. The optical permittivity is from r²SCAN in VASP.", "check_against_measurements": {"summary": "Barriers for holes were compared with 18 photoemission values from three groups, mostly of simple oxides on GaN. A change of insulator within one group's values was 0.63 eV off, against 1.03 eV for predicting no change, but among the metal oxides alone it was hardly better than predicting no change. Barriers for electrons failed the same check (1.6 eV off, no better than no change), and oxynitrides, the interface's own dipole and the other properties are unchecked.", "properties": {"barrier for holes": {"bar": "missed, with an error in a change of 0.63 eV, where 0.5 was allowed and predicting no change gives 1.03", "least_change_taken_as_resolved": "0.65 eV"}}, "failed": {"barrier for electrons": "an error in a change of 1.63 eV, against a bar of 0.50 and 1.60 for predicting no change"}}, "known_limit": "Against 12 measured cases on GaN and SiC, ten of this method's conduction edges were within about 0.8 eV, as often high as low. MgO's was about 3 eV too low, and that of an oxide of Al and Ti 1.5 eV too high. So a change in the barrier for electrons between insulators was no better than predicting none.", "caveats": ["By our own rule, a cell is partly crystallised if its cations' strongest Bragg peak is over half a perfect crystal's. Glassy ones have 0.15 to 0.4 of it, and some lie between.", "The hybrid's gaps of these glasses can miss those of real films by about 2 eV either way. Silica's is 9.9 eV against a measured 8.9 (Afanas'ev and Stesmans, 2000), and MgO's barriers on GaN are 2.3 eV for holes and 0.1 for electrons, against a measured 1.2 and 2.8 (Supardan and colleagues, 2019)."], "quench_ps": 13.8, "partly_crystallised": false, "density_g_cm3": 3.706, "optical_permittivity_zz": 4.874, "gap_ev": {"r2scan": 3.219, "hse06": 4.178, "dielectric_dependent_pbe0": 4.546, "dielectric_dependent_pbe0_with_vibrations": 4.364}, "cations": {"Sc": {"anions_around": 5.638, "median_bond_angstrom": 2.123}}, "largest_force_left_ev_angstrom": 0.065, "structure_from_learned_potential": {"lattice_angstrom": [[11.178, 0.0, 0.0], [0.0, 11.178, 0.0], [0.0, 0.0, 11.178]], "sites_fractional": [["O", 0.7702, 0.7494, 0.4071], ["O", 0.2317, 0.4567, 0.4898], ["O", 0.7463, 0.9794, 0.3315], ["O", 0.6294, 0.0916, 0.5888], ["Sc", 0.2699, 0.715, 0.0244], ["Sc", 0.0846, 0.5767, 0.5149], ["Sc", 0.7443, 0.6029, 0.3008], ["Sc", 0.0949, 0.5505, 0.8585], ["O", 0.289, 0.8669, 0.9053], ["Sc", 0.7307, 0.7018, 0.5733], ["N", 0.9497, 0.0861, 0.6913], ["Sc", 0.9902, 0.0949, 0.5029], ["Sc", 0.3458, 0.9339, 0.2594], ["O", 0.4426, 0.5401, 0.5534], ["O", 0.1098, 0.3885, 0.2375], ["Sc", 0.9327, 0.8257, 0.0645], ["Sc", 0.7255, 0.8797, 0.8809], ["O", 0.0379, 0.7042, 0.7774], ["O", 0.7043, 0.5401, 0.1309], ["Sc", 0.6744, 0.1315, 0.4038], ["O", 0.571, 0.7952, 0.9293], ["Sc", 0.0874, 0.6382, 0.2014], ["O", 0.6579, 0.6202, 0.7355], ["Sc", 0.5833, 0.4767, 0.6478], ["O", 0.4559, 0.4802, 0.7842], ["O", 0.8893, 0.3332, 0.6744], ["Sc", 0.4303, 0.3983, 0.4256], ["Sc", 0.2277, 0.0728, 0.6902], ["O", 0.7849, 0.4222, 0.3326], ["N", 0.7739, 0.9992, 0.013], ["O", 0.5988, 0.7215, 0.2434], ["O", 0.9876, 0.9316, 0.8968], ["N", 0.4884, 0.0258, 0.3383], ["Sc", 0.4913, 0.182, 0.2172], ["O", 0.0316, 0.1834, 0.3439], ["O", 0.2665, 0.5941, 0.1618], ["N", 0.3574, 0.7854, 0.3759], ["O", 0.9861, 0.9139, 0.4994], ["O", 0.9721, 0.2802, 0.8924], ["Sc", 0.1549, 0.9629, 0.969], ["Sc", 0.0494, 0.2685, 0.7286], ["Sc", 0.1661, 0.3082, 0.4172], ["O", 0.4951, 0.5855, 0.9986], ["Sc", 0.6346, 0.1405, 0.9758], ["O", 0.9857, 0.143, 0.0919], ["O", 0.3971, 0.0542, 0.6302], ["O", 0.238, 0.0479, 0.111], ["N", 0.4199, 0.7849, 0.71], ["Sc", 0.4507, 0.9225, 0.9641], ["N", 0.3213, 0.2632, 0.3311], ["Sc", 0.9186, 0.1001, 0.9138], ["Sc", 0.9426, 0.3413, 0.2976], ["Sc", 0.6092, 0.8662, 0.3599], ["O", 0.7629, 0.1696, 0.8426], ["O", 0.9586, 0.9401, 0.2173], ["O", 0.2246, 0.6871, 0.5829], ["O", 0.2293, 0.3325, 0.0284], ["Sc", 0.526, 0.9326, 0.6648], ["Sc", 0.4139, 0.668, 0.2471], ["O", 0.4732, 0.0756, 0.0557], ["Sc", 0.4041, 0.1462, 0.4607], ["Sc", 0.9254, 0.8141, 0.3484], ["Sc", 0.1759, 0.8313, 0.4627], ["O", 0.6819, 0.5387, 0.5045], ["N", 0.8026, 0.7241, 0.9622], ["O", 0.2606, 0.6262, 0.8634], ["Sc", 0.2991, 0.4055, 0.1862], ["O", 0.5714, 0.002, 0.8317], ["N", 0.1137, 0.7873, 0.0777], ["O", 0.1615, 0.9106, 0.6586], ["Sc", 0.8023, 0.3526, 0.8416], ["Sc", 0.3129, 0.4429, 0.6584], ["O", 0.8298, 0.1935, 0.4771], ["O", 0.8837, 0.3747, 0.1228], ["Sc", 0.3184, 0.1863, 0.9822], ["O", 0.9987, 0.4186, 0.4529], ["O", 0.5812, 0.814, 0.5319], ["O", 0.4638, 0.2376, 0.8746], ["Sc", 0.9773, 0.9043, 0.6994], ["Sc", 0.8177, 0.0596, 0.1758], ["Sc", 0.4112, 0.713, 0.5385], ["Sc", 0.2368, 0.7669, 0.7467], ["Sc", 0.4997, 0.4052, 0.9513], ["Sc", 0.0967, 0.0619, 0.2253], ["O", 0.1979, 0.982, 0.3568], ["O", 0.8943, 0.5968, 0.5972], ["N", 0.8983, 0.6794, 0.1988], ["Sc", 0.7849, 0.1707, 0.6564], ["Sc", 0.8364, 0.4351, 0.5292], ["O", 0.6692, 0.3459, 0.974], ["N", 0.6783, 0.1822, 0.1839], ["Sc", 0.513, 0.2042, 0.7046], ["N", 0.4082, 0.2994, 0.596], ["N", 0.1961, 0.1184, 0.8593], ["O", 0.8037, 0.8278, 0.7133], ["O", 0.6634, 0.3252, 0.6956], ["Sc", 0.7079, 0.3598, 0.1594], ["Sc", 0.8714, 0.5611, 0.0517], ["O", 0.1423, 0.191, 0.5716], ["O", 0.0549, 0.5238, 0.0337], ["O", 0.8905, 0.5071, 0.8686], ["Sc", 0.4913, 0.6578, 0.8247], ["O", 0.1437, 0.426, 0.735], ["O", 0.4492, 0.3227, 0.1054], ["Sc", 0.8579, 0.6608, 0.7902], ["Sc", 0.0516, 0.3311, 0.0524], ["Sc", 0.6292, 0.6885, 0.0638], ["O", 0.4409, 0.4971, 0.2832], ["O", 0.5491, 0.2595, 0.3916], ["O", 0.4006, 0.8151, 0.1178], ["N", 0.0747, 0.7015, 0.3822]]}, "structure_after_r2scan": {"lattice_angstrom": [[11.239, -0.102, 0.029], [-0.102, 11.149, 0.049], [0.029, 0.049, 11.126]], "sites_fractional": [["O", 0.7699, 0.7508, 0.4065], ["O", 0.2342, 0.4565, 0.4897], ["O", 0.7438, 0.9826, 0.3321], ["O", 0.6278, 0.0941, 0.5872], ["Sc", 0.2665, 0.7173, 0.0245], ["Sc", 0.0881, 0.5735, 0.521], ["Sc", 0.7419, 0.6024, 0.3041], ["Sc", 0.0926, 0.551, 0.8572], ["O", 0.2892, 0.8704, 0.9045], ["Sc", 0.7295, 0.7045, 0.5737], ["N", 0.9474, 0.086, 0.6927], ["Sc", 0.9873, 0.0943, 0.5029], ["Sc", 0.3459, 0.9345, 0.2568], ["O", 0.4436, 0.5418, 0.5512], ["O", 0.11, 0.3918, 0.2403], ["Sc", 0.9328, 0.8257, 0.0664], ["Sc", 0.7265, 0.8789, 0.8805], ["O", 0.037, 0.7055, 0.7757], ["O", 0.7057, 0.5385, 0.1336], ["Sc", 0.6731, 0.1342, 0.4018], ["O", 0.5723, 0.7941, 0.93], ["Sc", 0.0875, 0.6353, 0.2046], ["O", 0.6555, 0.6197, 0.7354], ["Sc", 0.5817, 0.4764, 0.6468], ["O", 0.4541, 0.4791, 0.7836], ["O", 0.8889, 0.3321, 0.6748], ["Sc", 0.4302, 0.3993, 0.4239], ["Sc", 0.2278, 0.0752, 0.6886], ["O", 0.7858, 0.4211, 0.3353], ["N", 0.7749, 0.9981, 0.0143], ["O", 0.5986, 0.7214, 0.2424], ["O", 0.9874, 0.9312, 0.8965], ["N", 0.488, 0.0266, 0.3391], ["Sc", 0.4914, 0.1819, 0.2157], ["O", 0.0311, 0.1828, 0.3425], ["O", 0.2647, 0.5949, 0.1615], ["N", 0.3592, 0.7865, 0.3742], ["O", 0.987, 0.9136, 0.5003], ["O", 0.9734, 0.2826, 0.8915], ["Sc", 0.1543, 0.9636, 0.9672], ["Sc", 0.0486, 0.2706, 0.7258], ["Sc", 0.1651, 0.309, 0.4168], ["O", 0.4988, 0.5807, 0.9982], ["Sc", 0.6369, 0.1391, 0.9778], ["O", 0.9887, 0.1413, 0.0901], ["O", 0.3968, 0.0547, 0.6308], ["O", 0.238, 0.0494, 0.109], ["N", 0.4211, 0.7852, 0.7112], ["Sc", 0.4524, 0.9218, 0.9625], ["N", 0.3194, 0.2632, 0.331], ["Sc", 0.9201, 0.0999, 0.9119], ["Sc", 0.9433, 0.3418, 0.3019], ["Sc", 0.6077, 0.8672, 0.3578], ["O", 0.765, 0.1691, 0.8433], ["O", 0.9579, 0.9396, 0.219], ["O", 0.2272, 0.688, 0.5834], ["O", 0.2263, 0.3315, 0.0287], ["Sc", 0.5262, 0.9352, 0.6629], ["Sc", 0.413, 0.6689, 0.245], ["O", 0.4737, 0.0733, 0.0565], ["Sc", 0.4033, 0.1469, 0.4593], ["Sc", 0.9283, 0.8113, 0.3511], ["Sc", 0.1773, 0.8317, 0.4643], ["O", 0.6814, 0.5399, 0.5021], ["N", 0.8025, 0.7234, 0.963], ["O", 0.2583, 0.6271, 0.8644], ["Sc", 0.2976, 0.4056, 0.185], ["O", 0.5741, 0.0018, 0.8303], ["N", 0.1129, 0.7886, 0.0782], ["O", 0.1622, 0.9114, 0.6586], ["Sc", 0.8024, 0.3516, 0.8416], ["Sc", 0.3139, 0.4419, 0.6587], ["O", 0.8301, 0.1945, 0.4762], ["O", 0.885, 0.3725, 0.1259], ["Sc", 0.3171, 0.1866, 0.9832], ["O", 0.9988, 0.4191, 0.4565], ["O", 0.5814, 0.8145, 0.5313], ["O", 0.4641, 0.2351, 0.8743], ["Sc", 0.979, 0.9025, 0.7014], ["Sc", 0.8194, 0.0602, 0.1769], ["Sc", 0.4114, 0.7137, 0.5381], ["Sc", 0.2389, 0.7687, 0.7472], ["Sc", 0.5024, 0.4019, 0.951], ["Sc", 0.0978, 0.0612, 0.2258], ["O", 0.2004, 0.9816, 0.3552], ["O", 0.89, 0.5965, 0.6001], ["N", 0.9012, 0.6772, 0.2018], ["Sc", 0.7837, 0.1701, 0.6564], ["Sc", 0.8348, 0.436, 0.5306], ["O", 0.6704, 0.3434, 0.9756], ["N", 0.6776, 0.1803, 0.1827], ["Sc", 0.5131, 0.2041, 0.7044], ["N", 0.4097, 0.2999, 0.5958], ["N", 0.1935, 0.1207, 0.8578], ["O", 0.8039, 0.8268, 0.7128], ["O", 0.6648, 0.3269, 0.6953], ["Sc", 0.7116, 0.3593, 0.163], ["Sc", 0.8725, 0.5596, 0.0532], ["O", 0.1408, 0.1919, 0.5708], ["O", 0.0538, 0.5241, 0.034], ["O", 0.8891, 0.5075, 0.8701], ["Sc", 0.4927, 0.6565, 0.8253], ["O", 0.1405, 0.4315, 0.7284], ["O", 0.4436, 0.3196, 0.1026], ["Sc", 0.8574, 0.6599, 0.7884], ["Sc", 0.0505, 0.3287, 0.0531], ["Sc", 0.6308, 0.6855, 0.0633], ["O", 0.4395, 0.4971, 0.2787], ["O", 0.548, 0.2618, 0.388], ["O", 0.4004, 0.8147, 0.1156], ["N", 0.0759, 0.6993, 0.3861]]}, "run_times": ["r²SCAN and HSE06 on the channel's crystal in our DFT code (4 atoms): 11 s on 16 vCPUs (Intel Xeon).", "melt and quench of the insulator on the channel with PET-MAD, 10 runs (292 atoms): 821 to 1,884 s each on 16 vCPUs (AMD EPYC, Intel Xeon).", "r²SCAN relaxation of the stack in our DFT code, 10 runs (382 atoms): 404 to 891 s each on 16 vCPUs (AMD EPYC, Intel Xeon).", "melt, quench and vibrations of the glass with PET-MAD, on its energy's gradient, 6 runs (111 atoms): 4,230 to 4,331 s each on 4 vCPUs (AMD EPYC).", "r²SCAN relaxation of the glass in our DFT code, 6 runs (111 atoms): 90 to 473 s each on 16 vCPUs (AMD EPYC).", "levels of the glass in our DFT code, once with HSE06 and twice with dielectric-dependent PBE0, 6 runs (111 atoms): 248 to 349 s each on 16 vCPUs (AMD EPYC, Intel Xeon)."]}